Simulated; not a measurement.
{"formula": "YScCu2Ge2", "space_group": "P-3m1", "property": "Bader charges", "method": {"name": "r²SCAN, with Bader's analysis of the density", "program": "our DFT code", "known_error": "In our tests on over 100 crystals, our DFT code's and VASP's mean charges of an element differed by 0.01 e in the median, and by about 0.3 e at most, in perchlorates, where our DFT code's match a calculation with all the electrons."}, "notes": ["A Bader charge is not an oxidation state: in a salt it's usually smaller, and in an alloy it also counts how the atoms share the space.", "Our own script averages the atoms' charges, and gives any maximum of the density on a bond between two like atoms of a non-metal or metalloid to those atoms.", "Electrons between the atoms, as in an electride, count as an atom's unless the density has a maximum there."], "values": {"mean_charges_e": {"Y": 1.71, "Sc": 1.58, "Cu": -0.48, "Ge": -1.17}, "mean_basin_volumes_Å3": {"Y": 15.8, "Sc": 11.0, "Cu": 16.2, "Ge": 23.5}}, "structure": {"cell": {"a": 4.156, "c": 7.098}, "sites": [["Y", "1a", 0, 0, 0], ["Sc", "1b", 0, 0, 0.5], ["Cu", "2d", "1/3", "2/3", 0.2874], ["Ge", "2d", "1/3", "2/3", 0.7355]], "relaxed_in": "r²SCAN", "starting_structure": "a calculated one from the Alexandria database"}, "ground_state": {"method": "r²SCAN", "program": "our DFT code", "energy_above_hull_meV_per_atom": 20, "magnetic_order": "none"}, "run_times": {"this_property": ["Our DFT code, r²SCAN single point with Bader charges (6 atoms, 972 k-points): 17 s on 4 vCPUs (AMD EPYC)."]}}